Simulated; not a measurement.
{"formula": "ZrAu6Ga", "space_group": "C2/m", "property": "optical response and colour of a metal", "method": {"name": "r²SCAN", "program": "dft", "known_error": "In our tests on 21 metals, its reflectance near 633 nm missed the measured one by 4 percentage points in the median, but by 19 to 28 in copper, TiN and AuAl₂, and in an earlier test by 38 in VN."}, "notes": ["The spectrum is that of independent particles, without local fields or spin–orbit coupling. The free electrons' damping isn't calculated, but taken as 0.1 eV. The transitions between bands are smeared by 0.1 eV, and their lifetimes, which would smooth peaks and dips, are left out.", "A reflectance is a flat surface's at normal incidence, and the colour is that of its mirror reflection in daylight. They and ε are means over polarisations. The film is free-standing and has that mean ε, and the sunlight is AM1.5G. The sphere is far smaller than the wavelength, and a value for a range is a mean over photon energy.", "r²SCAN puts the filled d bands of Au too high, so any transitions from them begin too low, in a true metal by some tenths of an eV.", "The lowest plasmon is taken as the first energy at which ε₁ rises through zero with an ε₂ under 2, or under 5 if that zero is sharp. The strongest peak of energy loss can lie far higher. Over 8 eV ε₁ often grazes zero, so the plasmon can be many eV wide, and another zero could have counted. Its energy hasn't been tested against measurement."], "values": {"unscreened_plasma_energy_of_free_electrons_eV": 3.64, "least_unscreened_plasma_energy_over_polarisations_eV": 2.75, "polarisation_of_plasmon_and_onset": "in the direction in which the crystal conducts best", "lowest_plasmon_eV": 11.58, "interband_onset_eV": null, "reflectance_percent": {"450 nm": 57, "550 nm": 58, "633 nm": 63, "650 nm": 64}, "permittivity_at_633_nm": {"ε1": -5.6, "ε2": 25}, "interband_ε2": {"0.5 eV": 39, "0.75 eV": 48, "1 eV": 52, "1.25 eV": 49, "1.5 eV": 41, "2 eV": 24, "3 eV": 17, "5 eV": 7.9}, "plasmonic_quality_−ε1/ε2_at_633_nm": 0.23, "colour_CIELAB": {"L*": 81, "a*": 2, "b*": 2, "C*": 3}, "sunlight_absorbed_by_an_opaque_piece_percent": 38, "daylight_through_a_10_nm_film_percent": 19, "width_of_hyperbolic_range_eV": 0.0, "absorption_of_a_small_sphere_in_water_um2_per_um3": {"400 to 700 nm": 13, "700 to 1350 nm": 3.1}, "mean_interband_ε2_from_800_to_2500_nm": 47}, "structure": {"cell": {"a": 9.18, "b": 4.269, "c": 7.925, "beta": 114.11}, "sites": [["Zr", "2a", 0, 0, 0], ["Au", "4i", 0.2307, 0, 0.3727], ["Au", "4i", 0.2575, 0, 0.8741], ["Au", "4i", 0.4915, 0, 0.2597], ["Ga", "2c", 0, 0, 0.5]], "relaxed_in": "r²SCAN", "starting_structure": "a calculated one from the Alexandria database"}, "ground_state": {"method": "r²SCAN", "program": "dft", "energy_above_hull_meV_per_atom": 64, "magnetic_order": "none"}, "notes_on_the_results": {"notes": ["The free electrons' plasma energy is 3.64 eV (4.3 along b, 3.7 at 31° from a and 2.7 at 56° from c). The plasmon is given for light polarised in the direction in which the crystal conducts best. That polarisation's ε₁ first rises through zero at 0.56 eV, but with an ε₂ of 45 that is too damped to count as a plasmon. The lowest zero that is sharp, or has little loss, is the plasmon at 11.58 eV.", "Up to 8 eV, the mean ε₂ of the transitions between bands has a local peak of 52 at 1.1 eV. For light polarised in the direction in which the crystal conducts best, the ε₂ of the transitions between bands is already over 1 at 0.3 eV, the lowest energy that is looked at, so no onset is given. A clear window, in which it stays under 1 just above the plasmon, is looked for only where the plasmon lies under 5 eV.", "At 633 nm, by axis, ε is −13 + 25i along c, −10 + 21i along b and 6.1 + 28i perpendicular to the bc plane. Depending on the polarisation, the reflectance runs from 56 to 68%, a contrast of 11 points by the unrounded values.", "The absorption of a small sphere of it in water has no strong, clear peak between 0.5 and 5 eV, but rises to 65 μm² per μm³ by 5 eV. The sphere's plasmon needs ε₁ near −3.5 and a small ε₂.", "From 1.19 eV to 2.47 eV, ε₁ is negative for one polarisation and positive for another, and that is the widest of several such stretches. But to count as hyperbolic it has to be larger in size than ε₂ in both, and no such range is 0.05 eV wide. Within that stretch it comes nearest at 1.44 eV, where ε is −12 + 46i along b and 11 + 42i at 34° from a."]}, "run_times": {"this_property": ["r²SCAN single point with independent-particle optics (8 atoms, 400 k-points, 200-point k-mesh for the optics, 119 bands, k·p interpolation between the k-points): 1.8 min on 4 vCPUs (Intel Xeon)."]}}